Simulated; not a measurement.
{"reaction": "[YCl3]2 → 2 YCl3", "what": "Splitting the dimer of yttrium trichloride, in the gas", "about": "Each species is calculated as one uncharged molecule in vacuum, in its lowest form found, whatever its form in a real solid, liquid or vapour. Molecules are chosen to fill series, and some have never been made.", "series": ["Splitting the dimer of MCl3, in the gas", "Splitting the dimer of YZ3, in the gas"], "method": {"program": "The DFT code, in Gaussian basis sets, with all electrons and scalar relativity (X2C).", "structures": "Shapes, conformers and spins were searched with the learned potential OrbMol-v2. The lowest few of each spin were then relaxed in PBE0-D3(BJ), which also gave the harmonic vibrations. That used x2c-TZVPPall on C and H, and the energies' basis on other atoms.", "energies": "Single points on those structures, each with a search for lower electronic states, in x2c-TZVPPall (quadruple zeta from K on) with added diffuse functions, and with no counterpoise correction. Open shells are unrestricted, and so is a singlet where that lowers it. Each species has the spin that is lowest in ωB97M-V, which is the main method. ωB97M(2) is a double hybrid.", "CCSD(T)": "On restricted Hartree–Fock orbitals, in x2c-TZVPPall, plus MP2's change on going to x2c-QZVPPall with added diffuse functions. Hf to Hg instead have cc-pwCVTZ-PP and cc-pwCVQZ-PP, with core potentials. The valence is correlated, with any shells just under it, and the rest is frozen. It isn't extrapolated to a complete basis.", "thermal_terms": "An ideal gas at 1 bar, of rigid rotors with PBE0-D3(BJ)'s unscaled harmonic vibrations. The entropy of modes under about 100 cm⁻¹ is damped by Grimme's formula. Only one conformer counts, so entropies and free energies of floppy molecules are rough. All the methods share these terms, and the spin–orbit shift.", "charges_and_bond_orders": "Intrinsic charges and spin populations come from the DFT code's own form of intrinsic atomic orbitals, and bond orders are Wiberg–Mayer indices in similar orbitals.", "spin_orbit_coupling": "Its shift is that of self-consistent two-component PBE0, in a triple-zeta basis with spin–orbit core potentials on heavy atoms. A light degenerate radical has its first-order lowering instead, and a free F, Cl or Br atom has its hydride's shift plus that lowering (an atom's from the DFT code's built-in PBE atom)."}, "check_against_measurements": "This reaction counts as unchecked, as the check had too few cases like it. On 20 measured enthalpies of splitting dimers (halides of Li, Na, K, Al, Ga, In, Sn and Fe, and Al2Me6), ωB97M-V is off by a mean of 5 kJ/mol (3.1%), and passes the marks that were set beforehand.", "check_of_the_search": "Of 139 random reactions that were searched again, with 2.5 times the effort and other random starts, 0 of 263 species and 2 of 32 saddles came out over 4 kJ/mol lower. The largest fall in a barrier was 41 kJ/mol (13%). The reaction enthalpies moved by a mean of 0.1 kJ/mol (0.04%). That leaves out 1 whose repeat hadn't ended.", "products_less_reactants": {"enthalpy_at_298_K_kJ_per_mol": {"ωB97M-V": 209.4, "PBE0-D3(BJ)": 206.7, "r²SCAN-D4": 207.3, "ωB97M(2)": 215.5, "CCSD(T)": 218.6}, "agreement": "The 5 values agree on its sign. They span 12 kJ/mol, or 6% of ωB97M-V's.", "its_parts_kJ_per_mol": {"ωB97M-V electronic energy": 214.6, "spin–orbit shift": 0.0, "PBE0-D3(BJ) zero-point energy": -3.2, "heating to 298 K": -1.9}, "PBE0-D3(BJ)_entropy_at_298_K_J_per_mol_K": 170, "ωB97M-V_Gibbs_energy_at_1_bar_kJ_per_mol": {"298 K": 159, "500 K": 122, "700 K": 85}, "D3(BJ)_dispersion's_part_of_PBE0's_value_kJ_per_mol": 16.2}, "ceilings_on_the_rate": {"method": "A rough ceiling, as no path was searched: the equilibrium constant, times the rate at which the two products would rejoin if every collision of hard spheres 5 Å across did so, and at most kT/h. A barrier to rejoining, a change of spin or the need to line up makes the real rate lower, perhaps by powers of ten. It's the forward rate alone, in the high-pressure limit, so a small molecule at a reactor's pressure can be far slower, and a surface far faster. The rates aren't checked against measurements, and an error of 10 kJ/mol changes one 8-fold at 300 °C. The methods share their entropies, whose error can be tenfold too, and isn't in the spread.", "200 °C": {"log10_of_the_rate_per_s": {"ωB97M-V": -4.7, "PBE0-D3(BJ)": -4.4, "r²SCAN-D4": -4.4, "ωB97M(2)": -5.3, "CCSD(T)": -5.7}, "spread_across_methods_in_powers_of_ten": 1.3, "in_ωB97M-V": {"set_by": "the products' parting", "ΔH_kJ_per_mol": 207, "log10_of_the_prefactor_of_exp(−ΔH/RT)_per_s": 18.1}}, "300 °C": {"log10_of_the_rate_per_s": {"ωB97M-V": -0.6, "PBE0-D3(BJ)": -0.4, "r²SCAN-D4": -0.4, "ωB97M(2)": -1.2, "CCSD(T)": -1.4}, "spread_across_methods_in_powers_of_ten": 1.1, "in_ωB97M-V": {"set_by": "the products' parting", "ΔH_kJ_per_mol": 205, "log10_of_the_prefactor_of_exp(−ΔH/RT)_per_s": 18.1}}, "400 °C": {"log10_of_the_rate_per_s": {"ωB97M-V": 2.2, "PBE0-D3(BJ)": 2.4, "r²SCAN-D4": 2.4, "ωB97M(2)": 1.8, "CCSD(T)": 1.5}, "spread_across_methods_in_powers_of_ten": 0.9, "in_ωB97M-V": {"set_by": "the products' parting", "ΔH_kJ_per_mol": 203, "log10_of_the_prefactor_of_exp(−ΔH/RT)_per_s": 18.0}}}, "species": [{"species": "[YCl3]2", "name": "yttrium trichloride dimer", "formula": "Cl6Y2", "spin": "singlet", "starts_relaxed": {"by the learned potential": 56, "by DFT, until clearly higher": 6}, "in_PBE0-D3(BJ)": {"bonds_to_the_centre": [{"ligand": "Cl", "count": 4, "distances_Å": {"Y–Cl": 2.419}, "bond_order": 0.99, "relaxed_force_constant_N_per_m": 199, "ligand's_intrinsic_charge_e": -0.41}, {"ligand": "Cl", "count": 2, "binds": "bridging", "distances_Å": {"Y–Cl": [2.628, 2.63]}, "sum_of_those_bonds'_orders": 1.07, "ligand's_intrinsic_charge_e": -0.37}], "angles_degrees": {"Cl–Y–Cl": [84, 113, 117]}, "distance_between_the_centres_Å": 3.898, "bond_order_between_the_centres": 0.02, "centre's_charge_e": {"intrinsic": 1.18, "Bader": 2.13}, "dipole_moment_D": 0.03, "highest_filled_level_eV": -9.25, "orbital_gap_eV": 6.44, "zero_point_energy_kJ_per_mol": 18.7, "entropy_at_298_K_J_per_mol_K": 511, "strongest_harmonic_infrared_bands_[cm⁻¹,km/mol]": [[257, 120], [268, 64], [353, 179], [388, 244]], "atoms_Å": "Y 0.000 0.000 0.000; Cl -1.891 -0.214 -1.494; Cl 0.420 2.485 0.750; Cl 0.142 -1.570 1.836; Y 2.688 2.769 -0.546; Cl 4.590 3.008 0.932; Cl 2.277 0.278 -1.282; Cl 2.520 4.324 -2.391"}}, {"species": "YCl3", "name": "yttrium trichloride", "formula": "Cl3Y", "spin": "singlet", "starts_relaxed": {"by the learned potential": 16, "by DFT, until clearly higher": 3}, "in_PBE0-D3(BJ)": {"bonds_to_the_centre": [{"ligand": "Cl", "count": 3, "distances_Å": {"Y–Cl": 2.431}, "bond_order": 0.94, "relaxed_force_constant_N_per_m": 194, "ligand's_intrinsic_charge_e": -0.43}], "angles_degrees": {"Cl–Y–Cl": [120]}, "centre's_charge_e": {"intrinsic": 1.31, "Bader": 2.16}, "dipole_moment_D": 0.02, "highest_filled_level_eV": -9.13, "orbital_gap_eV": 6.29, "zero_point_energy_kJ_per_mol": 7.8, "entropy_at_298_K_J_per_mol_K": 340, "strongest_harmonic_infrared_bands_[cm⁻¹,km/mol]": [[384, 279]], "atoms_Å": "Y 0.000 0.000 0.000; Cl -0.500 -0.157 -2.374; Cl 1.723 1.524 0.785; Cl -1.231 -1.362 1.593"}}], "notes_on_the_results": {"remarks": ["The dimer is bridged by 2 Cl."]}, "run_times": ["search over shapes, conformers and spins, with the learned potential OrbMol-v2, 2 runs (4 to 8 atoms): 13 to 67 s each on 4 vCPUs (AMD EPYC).", "PBE0-D3(BJ) relaxations and vibrations, in the DFT code (8 atoms): 1,052 s on 8 vCPUs (AMD EPYC).", "single points in four functionals, with PBE0's charges and bond orders, in the DFT code (8 atoms): 108 s on 8 vCPUs (AMD EPYC).", "PBE0-D3(BJ) relaxations and vibrations, in the DFT code (4 atoms): 115 s on 4 vCPUs (AMD EPYC).", "single points in four functionals, with PBE0's charges and bond orders, in the DFT code (4 atoms): 26 s on 4 vCPUs (AMD EPYC).", "PBE0 single points without and with spin–orbit coupling, in the DFT code, 2 runs (4 to 8 atoms): 4 to 42 s each on 4 vCPUs (AMD EPYC).", "CCSD(T) in a triple-zeta basis, and MP2 in a quadruple-zeta one, in the DFT code (8 atoms): 262 s on 16 vCPUs (AMD EPYC).", "CCSD(T) in a triple-zeta basis, and MP2 in a quadruple-zeta one, in the DFT code (4 atoms): 13 s on 8 vCPUs (AMD EPYC)."]}